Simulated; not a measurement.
{"formula": "Cr3Ir", "space_group": "Pm-3n", "property": "surface energy and work function", "of": {"face": "(1 0 0)", "termination": "half a plane of Cr, with Cr2Ir at 1.18 Å beneath it as cut"}, "method": {"name": "r²SCAN on a slab", "program": "dft", "known_error": "In our r²SCAN tests on four faces of Fe and Ni, work functions were 0.25 to 1.0 eV too low, and Fe's mean surface energy matched measurement; other magnets' are untested."}, "notes": ["The slab was started in the crystal's magnetic order, and no other was tried at the face.", "The surface stress is rough: in our test on one face of a metal, it went from 0.8 to 1.9 N/m with the mesh and the thickness.", "The moments are sizes, for each element's outermost atoms, however deep those lie. Each is within a sphere whose radius is about 0.4 of its atom's shortest bond, so a change in that bond at the face changes the value by that alone.", "The cut leaves half of one plane on each side, and a face that ends in a whole plane can have very different values.", "The cut breaks 40.5 Cr–Cr (2.36 to 2.90 Å) and 27.0 Cr–Ir (2.62 to 2.65 Å) bonds per nm², for the two new faces together.", "The slab is bare and stoichiometric. A learned potential (PET-OMat) chose its cut and starting positions, from which r²SCAN relaxed it. A reconstruction may have been missed, and no other thickness was tried.", "The values leave out spin–orbit coupling.", "The remaining notes are on the crystal's structure and ground state.", "A real form can lie above another if it is made at high pressure or temperature. DFT can also misrank two forms, as r²SCAN puts rutile above anatase, and hcp Co above bcc.", "r²SCAN puts the magnetic metals Cr, Fe and Co too low in energy beside many of their compounds, so one that has been made can seem unstable, most of all where that element is among its competing phases.", "r²SCAN can give a metal moments that are too large, or that the real one lacks, and can choose the wrong order."], "caution": "The crystal's structure or ground state is in some doubt; see the notes after the results.", "structure": {"cell": {"a": 4.716}, "sites": [["Cr", "6c", 0.25, 0, 0.5], ["Ir", "2a", 0, 0, 0]], "relaxed_in": "r²SCAN", "starting_structure": "a measured one from the Crystallography Open Database", "slab": {"atoms": 48, "thickness_A": 14.1, "surface_cell": {"a": 6.63, "b": 6.71, "gamma": 90.0}}}, "values": {"surface_energy_J_per_m2": 2.52, "work_function_eV": 4.31, "tensile_surface_stress_averaged_over_directions_N_per_m": -0.4, "outer_atoms_move_out_from_slab_middle_A": {"Cr": 0.08}, "moment_within_spheres_of_topmost_atoms_μB": {"Cr": 3.32}, "their_moment_within_spheres_in_the_crystal_μB": {"Cr": 2.04}}, "ground_state": {"method": "r²SCAN", "program": "dft", "energy_above_hull_meV_per_atom": 89, "magnetic_order": "antiferromagnetic"}, "notes_on_the_results": {"notes": ["Another cut of this face gives 2.49 J/m², as the mean of its two sides.", "The remaining notes are on the crystal's structure and ground state.", "Another structure of this formula, one built by analogy with a form of Mn₃Ir, in space group Cmcm, lies 7 meV per atom below the crystal.", "In its magnetic order, a distortion strains the crystal by up to 1.2%, which is averaged out in the structure that is given."]}, "run_times": {"this_property": ["The learned potential PET-OMat, first guess at the structure, which DFT may not use (8 atoms): 10 s on 4 vCPUs (AMD EPYC).", "The learned potential PET-OMat, screening and relaxations of candidate slabs, 3 runs (at most 96 atoms): from 47 s (1 face) to 1.8 min (8 faces) on 16 vCPUs, summing to 3.6 min.", "r²SCAN relaxation in a fixed cell, 6 runs (spin-polarised, cell with vacuum): from 15 min (32 atoms, 48 k-points, 6 steps) to 3.7 h (64 atoms, 24 k-points, 8 steps) on 16 vCPUs (AMD EPYC), summing to 7.6 h.", "r²SCAN single point, 10 runs (spin-polarised): from 3.1 min (8 atoms, 1,944 k-points) to 40 min (48 atoms, 81 k-points, cell with vacuum) on 16 vCPUs, summing to 2.9 h.", "r²SCAN single point, 2 runs (64 atoms, spin-polarised, cell with vacuum): 22 min (45 k-points) and 27 min (60 k-points) on 32 vCPUs (AMD EPYC).", "Together these used 195 vCPU-hours.", "These runs were for 6 cuts of its faces together."]}}